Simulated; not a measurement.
{"formula": "Ba2Ag2NiO2Se2", "space_group": "I4/mmm", "property": "shifts of the vibrations at Γ with pressure", "method": {"name": "harmonic modes at Γ, from force constants by displacements in r²SCAN, in cells with 2% less and more volume, with the shape and atoms relaxed, in the same magnetic order", "program": "The DFT code, with our own scripts for the modes and their slopes", "known_error": "We haven't tested a magnet's slopes against measurement, but in 14 insulators without moments, half of 62 measured slopes, all under 10 cm⁻¹ per GPa, were met within 0.4."}, "notes": ["A Grüneisen parameter is −d ln ν/d ln V, and a slope is that times the frequency over the bulk modulus, both at zero pressure and 0 K.", "A line whose frequency is imaginary or zero is given no shift.", "Under 50 cm⁻¹ neither a Grüneisen parameter nor a slope counts as a value, since a small error in the forces can change them much.", "In our tests, two codes' Grüneisen parameters differed by up to 0.15 for lines above 170 cm⁻¹, and mostly by up to 0.4 for those from 90 to 150, and none under 90 was compared. For a line near 90 cm⁻¹ that pressure softens fast, they were −5.9 and −4.4.", "Polar modes are taken at their transverse frequencies.", "The magnetic order lowers the symmetry, and so splits some lines. Their means are given.", "A negative frequency is an imaginary one.", "The remaining notes are on the crystal's structure and ground state.", "r²SCAN can choose the wrong magnetic order, or give one to a crystal that really has none."], "caution": "Some of these results are doubtful; see the notes after them.", "values": {"highest_mode_slope_cm-1_per_GPa": 6.4, "highest_mode_gruneisen_parameter": 1.17, "least_gruneisen_parameter_of_modes_from_50_cm-1": 0.71, "modes": [{"frequency_cm-1": -13, "symmetry": "A2u", "allowed_in": "infrared", "gruneisen_parameter": null, "slope_cm-1_per_GPa": null, "kinetic_energy_and_motion": "Ni 60%, Se 25%"}, {"frequency_cm-1": 50, "symmetry": "Eu", "allowed_in": "infrared", "gruneisen_parameter": null, "slope_cm-1_per_GPa": null, "kinetic_energy_and_motion": "Ag 67%, Ba 22%"}, {"frequency_cm-1": 64, "symmetry": "Eg", "allowed_in": "Raman", "gruneisen_parameter": 1.3, "slope_cm-1_per_GPa": 1.3, "kinetic_energy_and_motion": "Ba 40%, Se 31%, Ag 29%"}, {"frequency_cm-1": 71, "symmetry": "B1g", "allowed_in": "Raman", "gruneisen_parameter": 2.9, "slope_cm-1_per_GPa": 3.1, "kinetic_energy_and_motion": "Ag 100%"}, {"frequency_cm-1": 93, "symmetry": "Eg", "allowed_in": "Raman", "gruneisen_parameter": 2.1, "slope_cm-1_per_GPa": 3.0, "kinetic_energy_and_motion": "Ag 51%, Ba 48%"}, {"frequency_cm-1": 105, "symmetry": "A2u", "allowed_in": "infrared", "gruneisen_parameter": 1.1, "slope_cm-1_per_GPa": 1.7, "kinetic_energy_and_motion": "Ba 49%, Ag 30%, Ni 20%"}, {"frequency_cm-1": 122, "symmetry": "Eu", "allowed_in": "infrared", "gruneisen_parameter": 2.7, "slope_cm-1_per_GPa": 5.0, "kinetic_energy_and_motion": "Se 77%"}, {"frequency_cm-1": 130, "symmetry": "A2u", "allowed_in": "infrared", "gruneisen_parameter": 1.9, "slope_cm-1_per_GPa": 3.7, "kinetic_energy_and_motion": "Se 50%, Ag 32%"}, {"frequency_cm-1": 138, "symmetry": "A1g", "allowed_in": "Raman", "gruneisen_parameter": 1.3, "slope_cm-1_per_GPa": 2.7, "kinetic_energy_and_motion": "Ba 53%, Se 47%"}, {"frequency_cm-1": 146, "symmetry": "Eg", "allowed_in": "Raman", "gruneisen_parameter": 2.4, "slope_cm-1_per_GPa": 5.4, "kinetic_energy_and_motion": "Se 68%, Ag 20%"}, {"frequency_cm-1": 155, "symmetry": "Eu", "allowed_in": "infrared", "gruneisen_parameter": 1.2, "slope_cm-1_per_GPa": 2.8, "kinetic_energy_and_motion": "Ni 58%, Ba 29%"}, {"frequency_cm-1": 168, "symmetry": "A1g", "allowed_in": "Raman", "gruneisen_parameter": 1.2, "slope_cm-1_per_GPa": 3.1, "kinetic_energy_and_motion": "Se 53%, Ba 47%"}, {"frequency_cm-1": 244, "symmetry": "B2u", "allowed_in": "neither Raman nor infrared", "gruneisen_parameter": 1.29, "slope_cm-1_per_GPa": 4.8, "kinetic_energy_and_motion": "O 100%"}, {"frequency_cm-1": 274, "symmetry": "Eu", "allowed_in": "infrared", "gruneisen_parameter": 2.3, "slope_cm-1_per_GPa": 9.7, "kinetic_energy_and_motion": "O 78%, Ni 21%; stretches Ni–O"}, {"frequency_cm-1": 347, "symmetry": "A2u", "allowed_in": "infrared", "gruneisen_parameter": 0.71, "slope_cm-1_per_GPa": 3.8, "kinetic_energy_and_motion": "O 90%"}, {"frequency_cm-1": 360, "symmetry": "Eu", "allowed_in": "infrared", "gruneisen_parameter": 1.17, "slope_cm-1_per_GPa": 6.4, "kinetic_energy_and_motion": "O 100%; stretches Ni–O"}], "bulk_modulus_GPa": 65, "percent_change_of_axes_for_1_percent_of_volume": {"a": 0.18, "c": 0.64}}, "structure": {"cell": {"a": 4.218, "c": 20.013}, "sites": [["Ag", "4d", 0, 0.5, 0.25], ["Ba", "4e", 0, 0, 0.4143], ["Ni", "2a", 0, 0, 0], ["O", "4c", 0, 0.5, 0], ["Se", "4e", 0, 0, 0.161]], "relaxed_in": "r²SCAN", "starting_structure": "a calculated one from the Open Quantum Materials Database"}, "ground_state": {"method": "r²SCAN", "program": "dft", "energy_above_hull_meV_per_atom": 62, "magnetic_order": "antiferromagnetic"}, "notes_on_the_results": {"notes": ["Those differ slightly, which adds to the error of any difference between the runs, and can by itself fail a check.", "The lowest frequency is too near zero to tell whether the crystal would distort, since for such a vibration a real one under 31 cm⁻¹ can't be told from an imaginary one.", "Its harmonic spectrum, by frozen waves, has a mode of 13i cm⁻¹ at Γ, so the crystal may distort at 0 K, and all of this is for the undistorted structure.", "The remaining notes are on the crystal's structure and ground state.", "Without a U, the gap in r²SCAN of a compound with moments on an open d shell can be several times too narrow."]}, "run_times": {"this_property": ["r²SCAN relaxation in a fixed cell, 6 runs (18 atoms, 160 k-points, spin-polarised): from 33 s (2 steps) to 85 s (1 step) on 16 vCPUs, summing to 4.8 min.", "r²SCAN finite-difference Γ-point phonons with their ground state (18 atoms, 160 k-points, spin-polarised): 20 min on 16 vCPUs (AMD EPYC).", "r²SCAN finite-difference Γ-point phonons with their ground state, 3 runs (18 atoms, 400 k-points, spin-polarised): 57 to 68 min each on 16 vCPUs (AMD EPYC), summing to 3.1 h.", "Together these used 57 vCPU-hours."]}}